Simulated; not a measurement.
{"formula": "AgZn3", "space_group": "Imm2", "property": "relaxed structure and formation energy", "method": {"name": "r²SCAN", "program": "dft", "known_error": "On alloys and other crystals with few anions or none in our tests, it missed measured formation enthalpies by 0.05 eV per atom and volumes by 1.5% on average. Its competing phases and elements may have used any of our builds. Put on one zero, their energies agreed within 0.13 meV per atom in nine of ten, but about one magnetic run in fifty ended in another state."}, "notes": ["A learned potential took the relaxation's first steps, and DFT finished it. No distortion of lower symmetry was looked for, except any that an order of spins or orbitals brings, so the crystal may be unstable against one.", "The hull is built from a list of measured and predicted phases of these elements, in the same method. Most of those were relaxed by a learned potential and then loosely by DFT, which in a few left the potential's cell as it was.", "In our tests the cohesive energies of 22 transition metals missed by 0.4 eV per atom on average, and a compound carries its elements' errors in proportion.", "The states at the Fermi level are averaged over about 0.1 eV.", "A label such as Zn1 counts that element's sites, in the structure's order.", "The formation energy is relative to fcc Ag and hcp Zn."], "structure": {"cell": {"a": 2.82, "b": 8.741, "c": 4.822}, "sites": [["Ag", "2a", 0, 0, 0], ["Zn", "2b", 0, 0.5, 0.0015], ["Zn", "4d", 0, 0.2475, 0.3356]], "relaxed_in": "r²SCAN", "before_relaxation": {"source": "a calculated one from the Alexandria database", "space_group": "Imm2", "cell": {"a": 2.894, "b": 8.866, "c": 4.854}, "sites": [["Ag", "2a", 0, 0, 0], ["Zn", "2b", 0, 0.5, 0.0004], ["Zn", "4d", 0, 0.2482, 0.3373]]}}, "values": {"formation_energy_eV_per_atom": -0.033, "energy_above_hull_meV_per_atom": 7, "cohesive_energy_eV_per_atom": 1.85, "band_gap_eV": 0.0, "states_at_fermi_level_per_eV_per_atom": 0.21, "unenhanced_sommerfeld_coefficient_mJ_per_K2_per_mol_of_atoms": 0.49, "density_g_per_cm3": 8.49, "volume_Å3_per_atom": 14.86, "magnetic_order": "none", "dimensions_of_bonding": 3, "is_polar": true, "nearest_neighbours_Å": {"Ag–Zn": 2.7, "Zn–Zn": 2.7}, "neighbours": {"Ag": "10 Zn at 2.70 to 2.80 Å and 2 Ag at 2.82 Å [anticuboctahedron]", "Zn1": "8 Zn (4 at 2.70, 2 at 2.73 and 2 at 2.82 Å) and 4 Ag (2 at 2.79 and 2 at 2.80 Å) [anticuboctahedron]", "Zn2": "3 Ag (1 at 2.70 and 2 at 2.74 Å) and 9 Zn at 2.70 to 2.82 Å [anticuboctahedron]"}, "lowest_mixture_of_other_formulas": [{"formula": "AgZn2", "space_group": "Fd-3m", "share_of_atoms": 0.5, "formation_energy_eV_per_atom": -0.048, "structure_is_by_analogy": true}, {"formula": "AgZn5", "space_group": "P-62m", "share_of_atoms": 0.5, "formation_energy_eV_per_atom": -0.032, "structure_is_from": "OQMD"}], "energy_above_that_mixture_meV_per_atom": 7}, "measured": ["Measured on Ag0.25Zn0.75 (alloy, P63/mmc): band gap 0 eV (a metal, no gap).", "Measured on AgZn3 (P63/mmc): formation enthalpy -21.8 kJ/mol (298 K)."], "notes_on_the_results": {"notes": ["Another structure of this formula, one from the Materials Project in space group P6_3/mmc, is level with the crystal, and has nearly the same volume.", "No lower state came from starting with parallel spins."]}, "run_times": {"relaxation_and_ground_state": ["The learned potential PET-MAD, first guess at the structure, which DFT may not use (4 atoms): 7 s on 4 vCPUs (AMD EPYC).", "r²SCAN single point, 4 runs (4 atoms): from 8 s (144 k-points, spin-polarised) to 13 s (540 k-points, spin-polarised, light settings) on 4 vCPUs (Intel Xeon), summing to 39 s.", "r²SCAN relaxation (4 atoms, 648 k-points, 5 steps): 14 s on 4 vCPUs (Intel Xeon).", "r²SCAN relaxation (4 atoms, 3,645 k-points, 6 steps): 22 s on 16 vCPUs (Intel Xeon).", "r²SCAN single point with band energies (4 atoms, 768 k-points, bands at 588 k-points): 13 s on 4 vCPUs (Intel Xeon).", "Together these used 11 vCPU-minutes."]}}